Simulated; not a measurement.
{"formula": "NaCu4O(PO4)2Cl", "space_group": "P2_1/c", "property": "Bader charges", "method": {"name": "r²SCAN+U (U = 3 eV on Cu), with Bader's analysis of the density", "program": "our DFT code", "known_error": "In our tests on over 100 crystals, our DFT code's and VASP's mean charges of an element differed by 0.01 e in the median, and by about 0.3 e at most, in perchlorates, where our DFT code's match a calculation with all the electrons."}, "notes": ["Sites are numbered by element in the order of the structure's list, and are given only where an element's atoms differ by 0.05 e or more.", "A Bader charge is not an oxidation state: in a salt it's usually smaller, and in an alloy it also counts how the atoms share the space.", "Our own script averages the atoms' charges, and gives any maximum of the density on a bond between two like atoms of a non-metal or metalloid to those atoms.", "The remaining notes are on the crystal's structure and ground state.", "In our tests on ten oxides and oxychlorides of divalent Cu, the gap in r²SCAN with a U missed measured ones by 0.4 eV on average, and was from 1.0 too narrow to 0.4 too wide.", "r²SCAN+U can choose the wrong magnetic order, or give one to a crystal that really has none."], "caution": "The crystal's structure or ground state is in some doubt; see the notes after the results.", "structure": {"cell": {"a": 8.434, "b": 6.403, "c": 16.52, "beta": 109.58}, "sites": [["Na", "4e", 0.3443, -0.0008, 0.3267], ["Cu", "2a", 0, 0, 0], ["Cu", "2c", 0, 0, 0.5], ["Cu", "4e", 0.1048, 0.2423, 0.664], ["Cu", "4e", 0.3036, 0.0038, 0.8473], ["Cu", "4e", 0.3275, 0.2464, 0.0534], ["P", "4e", 0.0356, 0.7451, 0.1901], ["P", "4e", 0.3835, 0.7361, 0.5159], ["O", "4e", 0.0168, 0.5539, 0.1315], ["O", "4e", 0.0599, 0.557, 0.6443], ["O", "4e", 0.0968, 0.2483, 0.5471], ["O", "4e", 0.1314, 0.2285, 0.7871], ["O", "4e", 0.1767, 0.7163, 0.2766], ["O", "4e", 0.2643, 0.5518, 0.512], ["O", "4e", 0.2972, 0.5566, 0.0174], ["O", "4e", 0.4319, 0.7194, 0.431], ["O", "4e", 0.4495, 0.2205, 0.9093], ["Cl", "4e", 0.4126, 0.2205, 0.7111]], "relaxed_in": "r²SCAN+U (U = 3 eV on Cu)", "starting_structure": "a calculated one from the Materials Project"}, "values": {"mean_charges_e": {"Na": 0.89, "Cu": 1.29, "P": 3.87, "O": -1.45, "Cl": -0.71}, "charges_of_unlike_sites_e": {"Cu1": 1.32, "Cu2": 1.31, "Cu3": 1.26, "Cu4": 1.3, "Cu5": 1.26, "O1": -1.49, "O2": -1.51, "O3": -1.12, "O4": -1.46, "O5": -1.51, "O6": -1.5, "O7": -1.52, "O8": -1.45, "O9": -1.51}, "mean_basin_volumes_Å3": {"Na": 8.3, "Cu": 10.2, "P": 2.9, "O": 14.0, "Cl": 28.4}}, "ground_state": {"method": "r²SCAN+U", "program": "our DFT code", "energy_above_hull_meV_per_atom": 0, "magnetic_order": "antiferromagnetic"}, "notes_on_the_results": {"notes": ["The remaining notes are on the crystal's structure and ground state.", "In its magnetic order, a distortion shifts atoms by up to 0.02 Å, which is averaged out in the structure that is given."]}, "run_times": {"this_property": ["Our DFT code, r²SCAN+U single point with Bader charges (68 atoms, 48 k-points, spin-polarised): 16 min on 16 vCPUs (Intel Xeon)."]}}